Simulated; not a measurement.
{"formula": "C7H5BrO2", "space_group": "P2_1/c", "property": "relaxed structure and formation energy", "method": {"name": "r²SCAN+rVV10", "program": "dft", "known_error": "On molecular and organic crystals with hydrogen in our tests, none with a Hubbard U, it put 14 formation energies 0.1 eV per atom below their measured enthalpies, and made volumes 5% too small, on average. Its competing phases and elements may have used any of our builds. Put on one zero, their energies agreed within 0.13 meV per atom in nine of ten, but about one magnetic run in fifty ended in another state."}, "notes": ["The hull is built from a list of measured and predicted phases of these elements, in the same method. Most of those were relaxed by a learned potential and then loosely by DFT, which in a few left the potential's cell as it was.", "The formation energy leaves out zero-point energy, which matters with so much hydrogen.", "The cohesive energy is relative to free atoms, and not to free molecules.", "An organic compound can lie far above the hull and still keep, since its bonds change only over high barriers.", "The groups are judged by their atoms' distances, and leave out bonds to metals.", "A label such as C1 counts that element's sites, in the structure's order.", "The formation energy is relative to graphite, H₂ molecules, O₂ molecules and solid Br₂.", "Our list of phases has no other structure of this formula, so none was compared.", "In a crystal of molecules, the gap in r²SCAN+rVV10 was typically 35 to 45% narrower than by G₀W₀ in our tests."], "structure": {"cell": {"a": 11.094, "b": 3.833, "c": 16.868, "beta": 118.9}, "sites": [["C", "4e", 0.044, 0.1787, 0.3678], ["C", "4e", 0.1611, 0.07, 0.4537], ["C", "4e", 0.1645, 0.1782, 0.5339], ["C", "4e", 0.2729, 0.6186, 0.959], ["C", "4e", 0.2772, 0.1069, 0.6175], ["C", "4e", 0.3866, 0.6865, 0.0425], ["C", "4e", 0.3892, 0.5747, 0.1216], ["H", "4e", 0.0377, 0.0684, 0.3055], ["H", "4e", 0.0785, 0.1746, 0.0298], ["H", "4e", 0.2051, 0.1421, 0.184], ["H", "4e", 0.4739, 0.6721, 0.5467], ["H", "4e", 0.479, 0.627, 0.1865], ["O", "4e", 0.0429, 0.6142, 0.6365], ["O", "4e", 0.2847, 0.2133, 0.6963], ["Br", "4e", 0.2744, 0.7132, 0.3535]], "relaxed_in": "r²SCAN+rVV10", "before_relaxation": {"source": "a measured one from the Crystallography Open Database", "space_group": "P2_1/c", "cell": {"a": 11.235, "b": 4.038, "c": 17.057, "beta": 118.66}, "sites": [["C", "4e", 0.0487, 0.1818, 0.3697], ["C", "4e", 0.1645, 0.082, 0.4556], ["C", "4e", 0.1675, 0.1876, 0.5345], ["C", "4e", 0.2736, 0.6037, 0.9622], ["C", "4e", 0.2755, 0.1143, 0.6168], ["C", "4e", 0.3821, 0.6768, 0.0446], ["C", "4e", 0.3841, 0.5674, 0.1223], ["H", "4e", 0.0408, 0.0893, 0.3175], ["H", "4e", 0.0952, 0.1904, 0.0314], ["H", "4e", 0.2123, 0.1859, 0.1847], ["H", "4e", 0.4543, 0.6997, 0.5481], ["H", "4e", 0.4578, 0.6155, 0.1777], ["O", "4e", 0.0367, 0.6222, 0.6363], ["O", "4e", 0.2831, 0.2206, 0.6952], ["Br", "4e", 0.277, 0.7309, 0.3587]]}}, "values": {"formation_energy_eV_per_atom": -0.221, "energy_above_hull_meV_per_atom": 276, "cohesive_energy_eV_per_atom": 5.08, "band_gap_eV": 2.39, "gap_is_direct": false, "least_direct_gap_eV": 2.44, "density_g_per_cm3": 2.13, "volume_Å3_per_atom": 10.47, "magnetic_order": "none", "covalent_groups_of_non_metals_per_formula_unit": {"C7H5BrO2": 1}, "dimensions_of_bonding": 0, "is_polar": false, "nearest_neighbours_Å": {"H–O": 0.98, "C–H": 1.08, "C–O": 1.22, "C–C": 1.39, "C–Br": 1.9}, "neighbours": {"C1": "1 H at 1.10 Å, 1 O at 1.22 Å and 1 C at 1.46 Å (O–C–C 123°)", "C2": "3 C (2 at 1.40 and 1 at 1.46 Å)", "C3, C6 and C7": "1 H at 1.08 to 1.09 Å and 2 C at 1.39 to 1.40 Å (C–C–C 120 to 121°)", "C4": "2 C at 1.39 and 1.40 Å (120° apart) and 1 Br at 1.90 Å", "C5": "1 O at 1.35 Å and 2 C at 1.39 and 1.40 Å", "H1, H2, H4 and H5": "1 C at 1.08 to 1.10 Å", "H3": "1 O at 0.98 Å, facing 1 O at 1.86 Å (O–H···O 169°)", "O1": "1 C at 1.22 Å", "O2": "1 H at 0.98 Å and 1 C at 1.35 Å", "Br": "1 C at 1.90 Å"}, "lowest_mixture_of_other_formulas": [{"formula": "C", "share_of_atoms": 0.467}, {"formula": "(H3O)Br·2H2O", "space_group": "Cc", "share_of_atoms": 0.367, "formation_energy_eV_per_atom": -0.978, "structure_is_from": "the Materials Project"}, {"formula": "(H3O)Br", "space_group": "R3m", "share_of_atoms": 0.167, "formation_energy_eV_per_atom": -0.827, "structure_is_from": "the Materials Project"}], "energy_above_that_mixture_meV_per_atom": 276}, "measured": ["Measured at an unlisted temperature: a = 11.235 Å, b = 4.038 Å, c = 17.057 Å and β = 118.66° (Acta Crystallographica E, 2004; COD 2203034). The relaxed volume is 7.5% smaller. In the measured cell, the relaxed fractional coordinates put every atom but H within 0.11 Å of its measured place, and every H within 0.26 Å. A measured place of H is often rough, above all where it was found with X-rays, which hardly see H and put it too near the atom that it is bonded to."], "notes_on_the_results": {"notes": ["DFT reaches this structure both by itself and after a learned potential has taken the relaxation's first steps. No distortion of lower symmetry was looked for, except any that an order of spins or orbitals brings, so the crystal may be unstable against one.", "Its volume ends 8% smaller than in the measured structure from which it began. The calculation leaves out thermal and zero-point expansion.", "The strongest bonds, judged by their lengths, form separate C₇H₅O₂Br groups, and the shortest contact between those is H–O at 1.86 Å. Between atoms other than H it is O–O at 2.82 Å.", "No moments survive from a start with parallel spins.", "The band gap is indirect, from a point near k = (0, 0.24, 0) to the zone-boundary point k = (0.5, 0, 0). The least direct gap lies at a point near k = (0.11, 0.17, −0.03). Here k is in the reciprocal axes of the conventional cell."]}, "run_times": {"relaxation_and_ground_state": ["The learned potential PET-MAD, first guess at the structure, which DFT may not use (60 atoms): 18 s on 4 vCPUs (Intel Xeon).", "r²SCAN+rVV10 single point, 2 runs (60 atoms, 16 k-points, spin-polarised): 14 s each on 16 vCPUs (AMD EPYC).", "r²SCAN+rVV10 relaxation, 5 runs (60 atoms): from 9 s (18 k-points, 2 steps) to 28 s (16 k-points, 13 steps) on 16 vCPUs (AMD EPYC), summing to 97 s.", "r²SCAN+rVV10 single point with band energies, 3 runs (60 atoms, 18 k-points): from 18 s (bands at 24 k-points) to 19 s (bands at 39 k-points) on 16 vCPUs, summing to 56 s.", "Together these used 49 vCPU-minutes."]}}